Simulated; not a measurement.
{"reaction": "TaCl5(NH2Me) → TaCl5 + MeNH2", "what": "Loss of NH2Me from pentachloro(methylamine)tantalum as a neutral molecule, in the gas", "ligands": {"NH2Me": "methylamine"}, "about": "Each species is calculated as one uncharged molecule in vacuum, in its lowest form found, whatever its form in a real solid, liquid or vapour. Molecules are chosen to fill series, and some have never been made.", "series": ["Loss of NH2Me from MCl5(NH2Me) as a neutral molecule, in the gas", "Loss of L from TaCl5L as a neutral molecule, in the gas"], "method": {"program": "The DFT code, in Gaussian basis sets, with all electrons and scalar relativity (X2C).", "structures": "Shapes, conformers and spins were searched with the learned potential OrbMol-v2. The lowest few of each spin were then relaxed in PBE0-D3(BJ), which also gave the harmonic vibrations. That used x2c-TZVPPall on C and H, and the energies' basis on other atoms.", "energies": "Single points on those structures, each with a search for lower electronic states, in x2c-TZVPPall (quadruple zeta from K on) with added diffuse functions, and with no counterpoise correction. Open shells are unrestricted, and so is a singlet where that lowers it. Each species has the spin that is lowest in ωB97M-V, which is the main method. ωB97M(2) is a double hybrid.", "CCSD(T)": "On restricted Hartree–Fock orbitals, in x2c-TZVPPall, plus MP2's change on going to x2c-QZVPPall with added diffuse functions. Hf to Hg instead have cc-pwCVTZ-PP and cc-pwCVQZ-PP, with core potentials. The valence is correlated, with any shells just under it, and the rest is frozen. It isn't extrapolated to a complete basis.", "thermal_terms": "An ideal gas at 1 bar, of rigid rotors with PBE0-D3(BJ)'s unscaled harmonic vibrations. The entropy of modes under about 100 cm⁻¹ is damped by Grimme's formula. Only one conformer counts, so entropies and free energies of floppy molecules are rough. All the methods share these terms, and the spin–orbit shift.", "charges_and_bond_orders": "Intrinsic charges and spin populations come from the DFT code's own form of intrinsic atomic orbitals, and bond orders are Wiberg–Mayer indices in similar orbitals.", "spin_orbit_coupling": "Its shift is that of self-consistent two-component PBE0, in a triple-zeta basis with spin–orbit core potentials on heavy atoms. A light degenerate radical has its first-order lowering instead, and a free F, Cl or Br atom has its hydride's shift plus that lowering (an atom's from the DFT code's built-in PBE atom)."}, "check_against_measurements": "This reaction counts as unchecked, as the check had too few cases like it. On 25 measured binding enthalpies of neutral ligands (mostly CO on transition metals, and amines and ethers on group 13), ωB97M-V is off by a mean of 13 kJ/mol (12%), and misses the marks that were set beforehand.", "check_of_the_search": "Of 139 random reactions that were searched again, with 2.5 times the effort and other random starts, 0 of 263 species and 2 of 32 saddles came out over 4 kJ/mol lower. The largest fall in a barrier was 41 kJ/mol (13%). The reaction enthalpies moved by a mean of 0.1 kJ/mol (0.04%). That leaves out 1 whose repeat hadn't ended.", "products_less_reactants": {"enthalpy_at_298_K_kJ_per_mol": {"ωB97M-V": 131.0, "PBE0-D3(BJ)": 126.0, "r²SCAN-D4": 123.6, "ωB97M(2)": 134.4, "CCSD(T)": 132.5}, "agreement": "The 5 values agree on its sign. They span 11 kJ/mol, or 8% of ωB97M-V's.", "its_parts_kJ_per_mol": {"ωB97M-V electronic energy": 141.4, "spin–orbit shift": -0.6, "PBE0-D3(BJ) zero-point energy": -11.2, "heating to 298 K": 1.5}, "PBE0-D3(BJ)_entropy_at_298_K_J_per_mol_K": 159, "ωB97M-V_Gibbs_energy_at_1_bar_kJ_per_mol": {"298 K": 84, "500 K": 51, "700 K": 20}, "D3(BJ)_dispersion's_part_of_PBE0's_value_kJ_per_mol": 19.7}, "the_broken_bond_in_PBE0-D3(BJ)": {"ligand": "NH2Me", "distances_Å": {"Ta–N": 2.328}, "bond_order": 0.38, "relaxed_force_constant_N_per_m": 115, "ligand's_intrinsic_charge_e": 0.24, "ligand's_Bader_charge_e": 0.13, "electronic_energy_to_part_the_unrelaxed_fragments_kJ_per_mol": 174, "their_relaxation_afterwards_kJ_per_mol": {"the rest": -36, "the ligand": -2}}, "ceilings_on_the_rate": {"method": "A rough ceiling, as no path was searched: the equilibrium constant, times the rate at which the two products would rejoin if every collision of hard spheres 5 Å across did so, and at most kT/h. A barrier to rejoining, a change of spin or the need to line up makes the real rate lower, perhaps by powers of ten. It's the forward rate alone, in the high-pressure limit, so a small molecule at a reactor's pressure can be far slower, and a surface far faster. The rates aren't checked against measurements, and an error of 10 kJ/mol changes one 8-fold at 300 °C. The methods share their entropies, whose error can be tenfold too, and isn't in the spread.", "200 °C": {"log10_of_the_rate_per_s": {"ωB97M-V": 3.7, "PBE0-D3(BJ)": 4.3, "r²SCAN-D4": 4.5, "ωB97M(2)": 3.3, "CCSD(T)": 3.6}, "spread_across_methods_in_powers_of_ten": 1.2, "in_ωB97M-V": {"set_by": "the products' parting", "ΔH_kJ_per_mol": 129, "log10_of_the_prefactor_of_exp(−ΔH/RT)_per_s": 18.0}}, "300 °C": {"log10_of_the_rate_per_s": {"ωB97M-V": 6.2, "PBE0-D3(BJ)": 6.7, "r²SCAN-D4": 6.9, "ωB97M(2)": 5.9, "CCSD(T)": 6.1}, "spread_across_methods_in_powers_of_ten": 1.0, "in_ωB97M-V": {"set_by": "the products' parting", "ΔH_kJ_per_mol": 128, "log10_of_the_prefactor_of_exp(−ΔH/RT)_per_s": 17.9}}, "400 °C": {"log10_of_the_rate_per_s": {"ωB97M-V": 7.9, "PBE0-D3(BJ)": 8.3, "r²SCAN-D4": 8.5, "ωB97M(2)": 7.7, "CCSD(T)": 7.8}, "spread_across_methods_in_powers_of_ten": 0.8, "in_ωB97M-V": {"set_by": "the products' parting", "ΔH_kJ_per_mol": 127, "log10_of_the_prefactor_of_exp(−ΔH/RT)_per_s": 17.8}}}, "species": [{"species": "TaCl5(NH2Me)", "name": "pentachloro(methylamine)tantalum", "formula": "CH5Cl5NTa", "spin": "singlet", "starts_relaxed": {"by the learned potential": 40, "by DFT, until clearly higher": 2}, "in_PBE0-D3(BJ)": {"bonds_to_the_centre": [{"ligand": "Cl", "count": 1, "distances_Å": {"Ta–Cl": 2.269}, "bond_order": 1.07, "relaxed_force_constant_N_per_m": 271, "ligand's_intrinsic_charge_e": -0.23}, {"ligand": "Cl", "count": 3, "distances_Å": {"Ta–Cl": 2.332}, "bond_order": 0.9, "relaxed_force_constant_N_per_m": 199, "ligand's_intrinsic_charge_e": -0.33}, {"ligand": "Cl", "count": 1, "distances_Å": {"Ta–Cl": 2.32}, "bond_order": 0.93, "relaxed_force_constant_N_per_m": 214, "ligand's_intrinsic_charge_e": -0.32}, {"ligand": "NH2Me", "count": 1, "distances_Å": {"Ta–N": 2.328}, "bond_order": 0.38, "relaxed_force_constant_N_per_m": 115, "ligand's_intrinsic_charge_e": 0.24}], "angles_degrees": {"Cl–Ta–Cl": [89, 96, 97, 98, 99, 163, 167], "Cl–Ta–N": [80, 81, 82, 88, 175]}, "centre's_charge_e": {"intrinsic": 1.33, "Bader": 2.68}, "dipole_moment_D": 4.62, "highest_filled_level_eV": -8.47, "orbital_gap_eV": 5.27, "zero_point_energy_kJ_per_mol": 197.1, "entropy_at_298_K_J_per_mol_K": 481, "strongest_harmonic_infrared_bands_[cm⁻¹,km/mol]": [[352, 250], [365, 68], [388, 92], [1061, 124], [1259, 52]], "atoms_Å": "Ta 0.000 0.000 0.000; Cl 2.136 0.755 0.133; Cl 0.410 -2.274 0.313; Cl -1.058 2.045 -0.363; Cl -0.022 -0.373 -2.290; Cl -0.456 0.197 2.287; C -2.996 -0.907 -1.181; N -2.213 -0.720 0.050; H -4.026 -1.183 -0.950; H -2.986 0.019 -1.751; H -2.536 -1.687 -1.782; H -2.194 -1.583 0.584; H -2.668 -0.031 0.640"}}, {"species": "TaCl5", "name": "tantalum pentachloride", "formula": "Cl5Ta", "spin": "singlet", "starts_relaxed": {"by the learned potential": 16, "by DFT, until clearly higher": 3}, "in_PBE0-D3(BJ)": {"bonds_to_the_centre": [{"ligand": "Cl", "count": 3, "distances_Å": {"Ta–Cl": 2.264}, "bond_order": 1.07, "relaxed_force_constant_N_per_m": 247, "ligand's_intrinsic_charge_e": -0.23}, {"ligand": "Cl", "count": 2, "distances_Å": {"Ta–Cl": 2.313}, "bond_order": 0.95, "relaxed_force_constant_N_per_m": 227, "ligand's_intrinsic_charge_e": -0.3}], "angles_degrees": {"Cl–Ta–Cl": [90, 120, 180]}, "centre's_charge_e": {"intrinsic": 1.3, "Bader": 2.6}, "dipole_moment_D": 0.01, "highest_filled_level_eV": -9.15, "orbital_gap_eV": 5.49, "zero_point_energy_kJ_per_mol": 17.2, "entropy_at_298_K_J_per_mol_K": 399, "strongest_harmonic_infrared_bands_[cm⁻¹,km/mol]": [[140, 9], [166, 10], [371, 182], [409, 194]], "atoms_Å": "Ta 0.000 0.000 0.000; Cl -1.525 -1.192 -1.175; Cl 1.696 -1.302 -0.883; Cl 0.947 1.844 -0.910; Cl -1.696 1.304 0.880; Cl 0.581 -0.656 2.087"}}, {"species": "MeNH2", "name": "methylamine", "formula": "CH5N", "smiles": "CN", "spin": "singlet"}], "run_times": ["search over shapes, conformers and spins, with the learned potential OrbMol-v2, 3 runs (6 to 13 atoms): 12 to 62 s each on 4 vCPUs (AMD EPYC, Intel Xeon).", "PBE0-D3(BJ) relaxations and vibrations, in the DFT code (13 atoms): 501 s on 8 vCPUs (AMD EPYC).", "single points in four functionals, with PBE0's charges and bond orders, in the DFT code (13 atoms): 174 s on 8 vCPUs (AMD EPYC).", "PBE0-D3(BJ) relaxations and vibrations, in the DFT code, 2 runs (6 to 7 atoms): 18 to 386 s each on 4 vCPUs (AMD EPYC).", "single points in four functionals, with PBE0's charges and bond orders, in the DFT code, 2 runs (6 to 7 atoms): 11 to 61 s each on 4 vCPUs (AMD EPYC).", "PBE0 single points without and with spin–orbit coupling, in the DFT code (13 atoms): 20 s on 8 vCPUs (AMD EPYC).", "CCSD(T) in a triple-zeta basis, and MP2 in a quadruple-zeta one, in the DFT code (13 atoms): 282 s on 32 vCPUs (AMD EPYC).", "PBE0 single points without and with spin–orbit coupling, in the DFT code, 2 runs (6 to 7 atoms): 3 to 8 s each on 4 vCPUs (AMD EPYC).", "CCSD(T) in a triple-zeta basis, and MP2 in a quadruple-zeta one, in the DFT code (6 atoms): 49 s on 16 vCPUs (AMD EPYC).", "CCSD(T) in a triple-zeta basis, and MP2 in a quadruple-zeta one, in the DFT code (7 atoms): 5 s on 4 vCPUs (AMD EPYC).", "PBE0-D3(BJ) single points of the two unrelaxed fragments, in the DFT code (6 atoms): 39 s on 4 vCPUs (AMD EPYC)."]}